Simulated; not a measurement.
{"formula": "KNa2Ag3P2", "space_group": "R-3m", "property": "spin–orbit splittings at the band edges", "method": {"name": "r²SCAN with spin–orbit coupling", "program": "dft", "known_error": "In our tests on 11 semiconductors with no atom heavier than tellurium, r²SCAN's split-off energies were typically 5% under the measured ones (in Carrier and Wei, arXiv:cond-mat/0403409), while its gaps are usually too narrow, and its spin splittings have had only one test against measurement (Sakano et al., arXiv:1205.3005)."}, "notes": ["The bands, and so the gap, were made self-consistent with spin–orbit coupling, with no atom moved.", "The crystal has an inversion, which with time reversal keeps every level twofold, so no band's spins are split.", "Coordinates of k are in the reciprocal axes of the conventional cell."], "structure": {"cell": {"a": 5.671, "c": 19.927}, "sites": [["K", "3a", 0, 0, 0], ["Na", "6c", 0, 0, 0.4057], ["Ag", "9d", 0.5, 0, 0.5], ["P", "6c", 0, 0, 0.2587]], "relaxed_in": "r²SCAN", "starting_structure": "a calculated one, made by putting other elements into a structure from the Materials Project or the Crystallography Open Database and relaxing it with the learned potential PET-OMat"}, "values": {"r²SCAN_gap_without_the_coupling_eV": 0.88, "r²SCAN_gap_with_the_coupling_eV": 0.86, "valence_top_at": "zone-boundary point k = (0, 0, 1.5)", "conduction_bottom_at": "near k = (0, 0, 0.25)", "valence_spin_splitting_meV": 0, "valence_spin_splitting_coefficient_α_eV_Å": 0, "conduction_spin_splitting_meV": 0, "conduction_spin_splitting_coefficient_α_eV_Å": 0}, "ground_state": {"method": "r²SCAN", "program": "dft", "energy_above_hull_meV_per_atom": 0, "magnetic_order": "none"}, "notes_on_the_results": {"notes": ["Without the coupling, neither edge is a threefold level that lies clear of the other bands, so no split-off energy is given.", "The remaining notes are on the crystal's structure and ground state.", "At its size, the gap in r²SCAN is typically 20 to 40% too narrow, by our tests, and can be under half the real one."]}, "run_times": {"this_property": ["r²SCAN+SOC single point with band energies (8 atoms, 108 k-points, with a search for the band edges over many further k-points): 7 s on 16 vCPUs (AMD EPYC)."]}}